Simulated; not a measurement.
{"molecule": "LaH3", "what": "How lanthanum trihydride ionises, takes up an electron and breaks into ions, in the gas", "formula": "H3La", "about": "Each species is calculated as one molecule in vacuum, in its lowest form found. Molecules are chosen to fill series, and some have never been made.", "series": ["The ions of MH3, in the gas", "The ions of LaH2X, in the gas", "The ions of LaX3, in the gas", "The ions of LaCp₃₋ₙHₙ, in the gas", "The ions of LaHₙ, in the gas", "The ions of LaH₃₋ₙEtₙ, in the gas", "The ions of LaH₃₋ₙ(vinyl)ₙ, in the gas", "The ions of LaH₃₋ₙClₙ, in the gas", "The ions of LaH₃₋ₙ(NH2)ₙ, in the gas", "The ions of LaH₃₋ₙ(NHMe)ₙ, in the gas", "The ions of LaH₃₋ₙ(NMe2)ₙ, in the gas", "The ions of LaH₃₋ₙ(OH)ₙ, in the gas", "The ions of LaH₃₋ₙ(OMe)ₙ, in the gas", "The ions of LaH₃₋ₙ(OEt)ₙ, in the gas", "Ions by the loss of H from MH3, in the gas", "Ions by the loss of H from LaH2X, in the gas", "Ions by the loss of X from LaH2X, in the gas", "Ions by the loss of X from LaX3, in the gas", "Ions by the loss of H from LaHₙ, in the gas"], "method": {"program": "PySCF 2.15.1, with density fitting. Our own code converges most of its orbitals, by direct minimisation, moves the atoms, and does some of its sums in a faster order.", "structures": "Relaxed in ωB97X-D3(BJ) and def2-TZVP (def2-SVP on C and H past 12 atoms), with core potentials beyond Kr, and with diffuse s and p functions for an anion. Differences of its forces gave the harmonic vibrations. Hirshfeld's charges and spins rest on spherical, spin-restricted Hartree–Fock atoms in their ground configurations, with fractional fillings.", "search": "A neutral's shapes, conformers and spins were searched with the learned potential OrbMol-v2, and then with DFT. Each ion was relaxed in its likely spins, first in def2-SVP, from the neutral's structure, from forms that the potential proposed and, with up to 8 atoms, from stretched and bent ones. It's the lowest form that any start reached, even if its bonds changed. Other isomers weren't searched for, and may lie lower.", "energies": "Differences of single points on those structures, with all electrons and scalar relativity (X2C), in x2c-TZVPPall with diffuse s, p and d functions (on H, x2c-TZVPall with a diffuse s). Each electronic state is the lowest found in ωB97X-D3(BJ), and the other methods start from it. Open shells are unrestricted, and so is a singlet where that was found to lower it. The main method is ωB97M-V, whose VV10 term is added after convergence, and B2GP-PLYP is a double hybrid. Each species has the spin that is lowest in ωB97M-V, unless all three other functionals put another lower. PBE0, and r²SCAN more so, tend to spread a hole or an extra electron too widely, which makes such ions too stable. An anion counts only if it holds its electron, in ωB97M-V and at its own structure, since the energy of one that doesn't depends on the basis.", "CCSD(T)": "On BHandHLYP's determinant of the same state, in x2c-QZVPPall with diffuse s to f functions (on H, x2c-TZVPPall with diffuse s and p). The empty orbitals are cut to the natural ones with fillings over about 10⁻⁴, and MP2 adds the rest. The valence is correlated, with the outer core of groups 1 to 12 and the filled d shell of groups 13 and 14. It isn't extrapolated to a complete basis.", "shared_terms": "Every method's value includes the same spin–orbit shift, from two-component X2C with Boettger's screening, in a split-valence basis, with 30% exact and 70% non-collinear Slater exchange, whose spin part is scaled where a transition metal's spin would otherwise change. In tests that scaling itself lowered a state by up to 0.14 eV (2% of an ionisation energy), and which states had it isn't recorded. The shift can also miss much of a degenerate level's lowering, which matters most in small radicals of heavy metals. Adiabatic values and thresholds are for 0 K, with the same unscaled zero-point energies. Vertical ones have none. An affinity is positive where the anion lies below the neutral.", "neutrals_whose_search_was_refined_in_PBE0-D3(BJ)_in_dft": ["LaH3", "LaH2"]}, "checks_against_measurements": ["On 24 measured vertical ionisation energies of transition metals' compounds (d⁰ and d¹⁰ halides and oxides, metallocenes and two carbonyls), ωB97M-V is off by a mean of 0.22 eV (2.3%), which passes the limit of 5% that was set beforehand, as do its trends. It had no case like this one, so this counts as unchecked.", "On 23 measured adiabatic ionisation energies of transition metals' compounds (small oxides, carbonyls, Cp compounds and three monofluorides), ωB97M-V is off by a mean of 0.22 eV (2.9%), which passes the limit of 5% that was set beforehand, as do its trends. It had no case like this one, so this counts as unchecked.", "On 36 measured adiabatic electron affinities of transition metals' compounds (mostly oxides and carbonyls, with only two halides), ωB97M-V is off by a mean of 0.20 eV (9.8%), which passes the limit of 12% that was set beforehand, as do its trends. It had no case like this one, so this counts as unchecked.", "On 14 measured vertical detachment energies (two thirds of them of metal halides' closed-shell anions), ωB97M-V is off by a mean of 0.13 eV (2.7%), but that is too few to judge. It gave no value for 1 more. Its mean signed error is -2.0%, and its largest is 0.22 eV. Its differences between related molecules are 17% off, and 5 of the 5 that are clearly not zero have the right sign. The other methods' mean errors are PBE0-D3(BJ) 11.1% on 14, r²SCAN-D4 15.0% on 14, B2GP-PLYP-D3(BJ) 5.4% on 14, CCSD(T) 1.2% on 14.", "On 16 measured thresholds of dissociative ionisation (of halomethanes, three hydrides and three carbonyls), ωB97M-V is off by a mean of 0.25 eV (2.1%), which passes the limit of 3% that was set beforehand, as do its trends. It had no case like this one, so this counts as unchecked.", "Vertical affinities and the other thresholds have no check of their own."], "check_of_the_search": "120 of these molecules, of up to 25 atoms, were drawn at random and calculated again from other starts, with twice the search. Of 63 main-group ones, 59 kept their ionisation energies and adiabatic affinity within 0.05 eV (about 0.5% of an ionisation energy), and in 1 a value changed by over 0.2 eV or only one search found the ion. Of 57 with a transition metal, 54 kept their ionisation energies and adiabatic affinity within 0.05 eV (about 0.5% of an ionisation energy), and in none a value changed by over 0.2 eV or only one search found the ion.", "check_in_a_second_code": "Psi4 1.11 repeated ωB97M-V's single points for 56 small molecules drawn at random, from its own first guess and with no search for the electronic state. Of 99 adiabatic ionisation energies and affinities, 88 agree within 0.02 eV (about 0.2% of an ionisation energy, or 1% of an affinity), and 9 differ by over 0.1 eV. In 8 of those Psi4's total energies are the higher, as they would be if it stopped in a higher state. The median difference is 0.3 meV. ", "ionisation": {"vertical_ionisation_energy": {"eV": {"ωB97M-V": 9.11, "PBE0-D3(BJ)": 8.78, "r²SCAN-D4": 8.6, "B2GP-PLYP-D3(BJ)": 8.99, "CCSD(T)": 9.01}, "agreement": "They agree on its sign, and span 0.51 eV (6% of ωB97M-V's).", "of_which_eV": {"spin–orbit": -0.01}}, "adiabatic_ionisation_energy": {"the_ion_is": "rearranged", "eV": {"ωB97M-V": 6.59, "PBE0-D3(BJ)": 6.5, "r²SCAN-D4": 6.47, "B2GP-PLYP-D3(BJ)": 6.43, "CCSD(T)": 6.52}, "agreement": "They agree on its sign, and span 0.16 eV (2% of ωB97M-V's).", "of_which_eV": {"zero-point": 0.14, "spin–orbit": -0.02}}, "the_ion's_relaxation_from_the_neutral's_structure_in_ωB97M-V_eV": -2.65, "the_orbital_that_is_emptied_in_ωB97M-V": {"percent_on": {"H 1s": 67, "La 5d": 26, "beyond the free atoms' filled and partly filled shells": 4}, "rms_radius_Å": 2.1, "without_that_electron_it_is_a": "doublet"}, "notes": ["LaH3⁺ has 1 new H–H contact at a bonding distance (0.77 Å).", "A spectrum is unlikely to show the adiabatic value, since that form is so unlike the neutral, and a barrier may lie between them.", "In the search's def2-SVP, the lowest form with the neutral's bonds is a doublet 2.1 eV higher, which may not be a minimum."]}, "attachment": {"vertical_electron_affinity": {"eV": {"ωB97M-V": 0.64, "PBE0-D3(BJ)": 0.8, "r²SCAN-D4": 0.85, "B2GP-PLYP-D3(BJ)": 0.72, "CCSD(T)": 0.76}, "agreement": "They agree on its sign, and span 0.21 eV (33% of ωB97M-V's).", "of_which_eV": {"spin–orbit": 0.0}}, "adiabatic_electron_affinity": {"eV": {"ωB97M-V": 0.72, "PBE0-D3(BJ)": 0.86, "r²SCAN-D4": 0.91, "B2GP-PLYP-D3(BJ)": 0.81, "CCSD(T)": 0.85}, "agreement": "They agree on its sign, and span 0.19 eV (26% of ωB97M-V's).", "of_which_eV": {"zero-point": 0.05, "spin–orbit": 0.0}}, "anion's_vertical_detachment_energy": {"eV": {"ωB97M-V": 0.81, "PBE0-D3(BJ)": 0.95, "r²SCAN-D4": 0.99, "B2GP-PLYP-D3(BJ)": 0.88, "CCSD(T)": 0.92}, "agreement": "They agree on its sign, and span 0.18 eV (22% of ωB97M-V's).", "of_which_eV": {"spin–orbit": 0.0}}, "the_ion's_relaxation_from_the_neutral's_structure_in_ωB97M-V_eV": -0.04, "the_extra_electron's_orbital_in_the_relaxed_anion_in_ωB97M-V": {"percent_on": {"La 5d": 41, "La 6s": 31, "beyond the free atoms' filled and partly filled shells": 26}, "rms_radius_Å": 2.6, "without_that_electron_it_is_a": "singlet"}}, "breaking": {"a_threshold_is": "The least energy that an electron has to bring, for two parts at rest in their lowest forms. An ion can appear later than that, since no barrier or rate of breaking is calculated, and attachment happens only at the molecule's resonances, which aren't calculated either. A negative threshold means that the step gives out energy. To break a bond into neutrals or an ion pair, an electron usually has to excite the molecule first, which can take several eV more than the energy given. Only the breaks that are listed were calculated, and another, such as one within a ligand or the loss of H2 or HX, may need less.", "breaks": [{"parts": [{"species": "LaH2", "name": "lanthanum dihydride", "spins": {"LaH2": "doublet"}, "notes": ["Its ions weren't calculated here."]}, {"species": "H", "name": "hydrogen atom", "spins": {"H": "doublet", "H⁺": "singlet", "H⁻": "singlet"}, "in_ωB97M-V_eV": {"adiabatic ionisation energy": 13.45, "adiabatic electron affinity": 0.76}}], "thresholds": [{"bond dissociation energy at 0 K": "LaH3 → LaH2 + H", "eV": {"ωB97M-V": 3.0, "PBE0-D3(BJ)": 2.78, "r²SCAN-D4": 2.8, "B2GP-PLYP-D3(BJ)": 2.79, "CCSD(T)": 2.9}, "agreement": "They agree on its sign, and span 0.22 eV (7% of ωB97M-V's).", "of_which_eV": {"zero-point": -0.14, "spin–orbit": -0.01}}, {"dissociative ionisation": "e⁻ + LaH3 → LaH2 + H⁺ + 2 e⁻", "eV": {"ωB97M-V": 16.45, "PBE0-D3(BJ)": 16.42, "r²SCAN-D4": 16.4, "B2GP-PLYP-D3(BJ)": 16.37, "CCSD(T)": 16.5}, "agreement": "They agree on its sign, and span 0.13 eV (1% of ωB97M-V's).", "of_which_eV": {"zero-point": -0.14, "spin–orbit": -0.01}, "dissociation_energy_of_LaH3⁺_into_these_in_ωB97M-V_eV": 9.86}, {"dissociative attachment": "e⁻ + LaH3 → LaH2 + H⁻", "eV": {"ωB97M-V": 2.23, "PBE0-D3(BJ)": 2.2, "r²SCAN-D4": 2.12, "B2GP-PLYP-D3(BJ)": 2.28, "CCSD(T)": 2.18}, "agreement": "They agree on its sign, and span 0.16 eV (7% of ωB97M-V's).", "of_which_eV": {"zero-point": -0.14, "spin–orbit": -0.01}, "dissociation_energy_of_LaH3⁻_into_these_in_ωB97M-V_eV": 2.96}]}], "notes": ["Some or all of the channels that give an ion of LaH2 are missing here, and they may need much less than those given."]}, "structures": [{"species": "LaH3", "spin": "singlet", "in_ωB97X-D3(BJ)": {"parts": [{"part": "La", "count": 1, "Hirshfeld_charge_e": 0.85}, {"part": "H", "count": 3, "distances_Å": {"La–H": 2.128}, "Hirshfeld_charge_e": -0.28}], "angles_degrees": {"H–La–H": [113]}, "zero_point_energy_eV": 0.341, "harmonic_wavenumbers_cm⁻¹": "287 518 519 1367 1368 1438", "atoms_Å": "La 0.000 0.000 0.000; H -0.229 -0.549 -2.043; H 2.011 0.450 0.529; H -0.939 -1.359 1.342"}}, {"species": "LaH3⁺", "spin": "doublet", "⟨S²⟩_in_ωB97M-V": 0.75, "starts_relaxed": {"by the learned potential": 18, "by DFT": 7}, "in_ωB97X-D3(BJ)": {"parts": [{"part": "La", "count": 1, "Hirshfeld_charge_e": 1.12, "Hirshfeld_spin": 0.91}, {"part": "H", "count": 1, "distances_Å": {"La–H": 2.042}, "Hirshfeld_charge_e": -0.22, "Hirshfeld_spin": 0.0}, {"part": "H", "count": 2, "distances_Å": {"La–H": 2.525}, "Hirshfeld_charge_e": 0.05, "Hirshfeld_spin": 0.04}], "angles_degrees": {"H–La–H": [18, 98]}, "zero_point_energy_eV": 0.484, "harmonic_wavenumbers_cm⁻¹": "139 441 810 862 1559 3992", "atoms_Å": "La 0.000 0.000 0.000; H -1.782 0.530 -0.845; H -0.377 1.026 2.276; H -0.660 0.324 2.413"}}, {"species": "LaH3⁻", "spin": "doublet", "⟨S²⟩_in_ωB97M-V": 0.75, "starts_relaxed": {"by the learned potential": 18, "by DFT": 7}, "in_ωB97X-D3(BJ)": {"parts": [{"part": "La", "count": 1, "Hirshfeld_charge_e": -0.03, "Hirshfeld_spin": 0.98}, {"part": "H", "count": 3, "distances_Å": {"La–H": 2.214}, "Hirshfeld_charge_e": -0.32, "Hirshfeld_spin": 0.01}], "angles_degrees": {"H–La–H": [110]}, "zero_point_energy_eV": 0.295, "harmonic_wavenumbers_cm⁻¹": "349 434 435 1158 1160 1218", "atoms_Å": "La 0.000 0.000 0.000; H -0.186 -0.642 -2.111; H 2.138 0.228 0.526; H -0.941 -1.503 1.327"}}], "run_times": ["ωB97X-D3(BJ) relaxations of a neutral species, with its vibrations, and its single points in four functionals and with spin–orbit coupling, and its ions at that structure, its Hartree–Fock orbitals and its dipole in small fields, in PySCF, 2 runs (1 to 4 atoms): 6 to 108 s each on 4 vCPUs (AMD EPYC).", "CCSD(T) in a quadruple-zeta basis, in PySCF, 7 runs (1 to 4 atoms): 4 to 98 s each on 4 vCPUs (AMD EPYC).", "search over the ions' shapes, conformers and spins, with the learned potential OrbMol-v2 (4 atoms): 23 s on 4 vCPUs (AMD EPYC).", "ωB97X-D3(BJ) relaxations of a cation, with its vibrations, and its single points in four functionals and with spin–orbit coupling, in PySCF, 2 runs (1 to 4 atoms): 4 to 131 s each on 4 vCPUs (AMD EPYC).", "ωB97X-D3(BJ) relaxations of an anion, with its vibrations, and its single points in four functionals and with spin–orbit coupling, in PySCF, 2 runs (1 to 4 atoms): 4 to 126 s each on 4 vCPUs (AMD EPYC).", "ωB97X-D3(BJ) relaxations of a neutral species, with its vibrations, and its single points in four functionals and with spin–orbit coupling, in PySCF (3 atoms): 55 s on 4 vCPUs (AMD EPYC)."]}